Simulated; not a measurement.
{"formula": "RuPdAl2", "space_group": "P4/mmm", "property": "surface energy and work function", "of": {"face": "(0 0 1)", "terminations": ["Al, with Ru at 1.38 Å beneath it as cut", "Pd, with Al at 1.58 Å beneath it as cut"]}, "method": {"name": "r²SCAN on a slab", "program": "dft", "known_error": "In our r²SCAN tests, work functions were 0.2 eV too low on average and up to 0.7 (37 faces of 16 crystals), and five elements' mean surface energies within 21% of measurement; compounds' are untested."}, "notes": ["The surface stress is rough: in our test on one face of a metal, it went from 0.8 to 1.9 N/m with the mesh and the thickness.", "The cut breaks 43.4 Pd–Al (2.67 Å) and 10.9 Ru–Pd (2.96 Å) bonds per nm², for the two new faces together.", "The slab's two sides differ, so its energy and stress are their means, and any pair of numbers is in the order of the terminations.", "The slab is bare and stoichiometric. A learned potential (PET-OMat) chose its cut and starting positions, from which r²SCAN relaxed it, with its middle held. A reconstruction may have been missed, and no other thickness was tried."], "structure": {"cell": {"a": 3.036, "c": 5.927}, "sites": [["Ru", "1a", 0, 0, 0], ["Pd", "1b", 0, 0, 0.5], ["Al", "2h", 0.5, 0.5, 0.2329]], "relaxed_in": "r²SCAN", "starting_structure": "a calculated one from the Alexandria database", "slab": {"atoms": 12, "thickness_A": 17.8, "surface_cell": {"a": 3.04, "b": 3.04, "gamma": 90.0}}}, "values": {"mean_surface_energy_J_per_m2": 2.02, "work_function_eV": [2.86, 4.31], "mean_tensile_surface_stress_averaged_over_directions_N_per_m": 1.0, "outer_atoms_move_out_from_slab_middle_A": [{"Al": -0.11}, {"Pd": -0.13}]}, "ground_state": {"method": "r²SCAN", "program": "dft", "energy_above_hull_meV_per_atom": 0, "magnetic_order": "none"}, "notes_on_the_results": {"notes": ["Another cut of this face gives 2.1 J/m²."]}, "run_times": {"this_property": ["The learned potential PET-OMat, first guess at the structure, which DFT may not use (4 atoms): 10 s on 4 vCPUs (AMD EPYC).", "The learned potential PET-OMat, screening and relaxations of candidate slabs, 3 runs (at most 112 atoms): from 21 s (1 face) to 1.7 min (14 faces) on 16 vCPUs, summing to 2.5 min.", "r²SCAN relaxation in a fixed cell, 6 runs (cell with vacuum): from 13 s (12 atoms, 144 k-points, 4 steps) to 33 s (40 atoms, 42 k-points, 5 steps) on 16 vCPUs, summing to 2.3 min.", "r²SCAN single point, 4 runs: from 9 s (4 atoms, 3,564 k-points) to 24 s (12 atoms, 324 k-points, cell with vacuum) on 4 vCPUs (AMD EPYC), summing to 71 s.", "r²SCAN single point, 7 runs: from 9 s (8 atoms, 1,980 k-points) to 39 s (24 atoms, 162 k-points, cell with vacuum) on 16 vCPUs, summing to 2.7 min.", "Together these used 2.1 vCPU-hours.", "These runs were for 6 cuts of its faces together."]}}